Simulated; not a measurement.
{"material": "P4₂/mnm IrO₂(110) on P6₃/mmc AuSn(10-11)", "family": "joints between two conductors", "design": {"substrate": "AuSn", "film": "IrO2", "fit": 1}, "method": "One abrupt interface between two stoichiometric slabs in vacuum, at 0 K, with the film strained to the substrate. Indices are on the axes of each space group's standard setting. Each crystal was relaxed beforehand in r²SCAN+rVV10 in VASP. The learned potential PET-MAD ranked its faces and endings, and with D3 chose the arrangement, and but for magnetic metals and some other magnets set the film's thinning and inner displacements and each slab's far face, which DFT holds as they are. r²SCAN+rVV10 in our DFT code (PAW, 480 eV, dipole correction) relaxed up to 6 Å on each side of the interface, and the same atoms of each slab alone, for up to three pairs of endings. The values are those of the pair with the highest work of separation less the cost of its two cuts, which is the potential's less what the bare slabs gain in DFT.", "check_against_measurements": {"summary": "The works were compared with published values for 30 pairs. The 6 pairs of solid elements, whose values rest on estimated surface energies, were 0.27 J/m² off (root mean square), but the 24 of a metal on a carbide, nitride or boride, mostly measured as liquid drops and then raised by 28% (the median by which the solid metals' calculated surface energies exceed their liquids' measured surface tensions), were 1.3 J/m² too high on average, and their differences hardly beat predicting none (1.15 against 1.26 J/m²). The work functions of 41 faces, nearly all of elements, were 0.31 eV off, and 0.11 eV too low on average. Works between other compounds, and the distance, are unchecked. About a fifth of the library was added after this comparison: most of its magnets, ordered alloys and semimetals, every crystal of over 24 atoms, and those with Pr, Nd or a noble gas.", "properties": {"work of separation": {"bar": "missed, with an error in a change of 1.18 J/m², against a bar of 0.45 and 1.44 for predicting no change", "least_change_taken_as_resolved": "1.45 J/m²"}, "contact potential": {"bar": "missed, with an error in a change of 0.41 eV, against a bar of 0.30 and 0.82 for predicting no change", "least_change_taken_as_resolved": "0.45 eV"}}}, "warnings": ["Nothing tests how far the two crystals would react in time, or whether this interface could be grown. Other faces, endings or oxygen contents can give very different values."], "substrate": {"formula": "AuSn", "space_group": "P6_3/mmc", "lattice_lengths_A": [4.334, 4.334, 5.586], "face": "(10-11)", "cells_in_the_ending": 1, "outer_planes_before_relaxing": "AuSn, Sn at 0.5 Å, Au at 1.8 Å", "on_the_relaxed_bare_face": "each element's outermost atom lies at a depth of 0.0 Å for Sn and 0.4 Å for Au", "bare_work_function_eV": 4.4}, "film": {"formula": "IrO2", "space_group": "P4_2/mnm", "lattice_lengths_A": [4.47, 4.47, 3.159], "face": "(110)", "cells_in_the_ending": 1, "outer_planes_before_relaxing": "O, Ir₂O₂ at 1.2 Å, O at 2.4 Å", "on_the_relaxed_bare_face": "each element's outermost atom lies at a depth of 0.0 Å for O and 1.2 Å for Ir", "note": "The lattice lengths are the unstrained crystal's, and the bare levels the strained film's.", "bare_work_function_eV": 6.02}, "fit": "3 cells of IrO₂(110) on 2 of AuSn(10-11), with [1-11] along [2-1-1-3], in 58.3 Å² and 104 atoms; the film is strained by +0.4% and −3.0% in the plane and +0.7% along its normal", "values": {"work_of_separation_J_per_m2": 2.24, "shortest_distance_across_A": 2.04, "contact_potential_eV": 1.62}, "standard_errors": {}, "definitions": {"work_of_separation_J_per_m2": "The energy to part the interface into two relaxed slabs, with the film still strained.", "shortest_distance_across_A": "The shortest distance between an atom of the substrate and one of the film.", "contact_potential_eV": "The film's work function less the substrate's, on the bare faces that join."}, "search": ["the learned potential PET-MAD, with D3's dispersion, relaxed 32 placings of 2 pairs of endings, and has a work of separation of 2.24 J/m² for this one", "AuSn ends, before relaxing and in one cell of its face, in AuSn, Sn at 0.5 Å, Au at 1.8 Å", "IrO₂ ends, before relaxing and in one cell of its face, in O, Ir₂O₂ at 1.2 Å, O at 2.4 Å"], "other_endings": ["in the same DFT with AuSn ending in Au, AuSn at 1.4 Å, Sn at 1.8 Å, which ranks 0.08 J/m² behind: contact potential +1.37 eV and work of separation 2.15 J/m², with a bare work function of 4.65 eV for AuSn and O–Sn nearest across (its joined cell's furthest atom, of Sn, moved 2.81 Å; less sure, for a rearranged joined cell and a slab that may have changed form)"], "bonding": "shortest distance across 2.04 Å (O–Sn, the film's atom first); contacts within 1.17 times their covalent radii and 0.7 Å of both atoms' shortest: O–Sn 3.4 per nm² at 2.04–2.06 Å, O–Au 1.7 per nm² at 2.18 Å, Ir–Sn 3.4 per nm² at 2.63–2.67 Å, Ir–Au 1.7 per nm² at 2.77 Å", "structure": {"cell_A": [[2.167, 6.73, 0.0], [-8.669, 0.0, 0.0], [0.0, 0.0, 38.4]], "symbols": "Au Sn Au Sn Au Sn Au Sn Au Sn Au Sn Au Sn Au Sn Au Sn Au Sn Au Sn Au Sn Au Sn Au Sn Au Sn Au Sn O Ir Ir O O O O Ir Ir O O O O Ir Ir O O O O Ir Ir O O O O Ir Ir O O O O Ir Ir O O O O Ir Ir O O O O Ir Ir O O O O Ir Ir O O O O Ir Ir O O O O Ir Ir O O O O Ir Ir O O O", "substrate_atoms": 32, "positions_from_the_learned_potential_A": [[-4.34, 5.43, 7.08], [-2.17, 1.19, 7.88], [-4.33, 2.87, 8.19], [-2.17, 4.66, 8.53], [-4.34, 0.54, 9.78], [-4.33, 3.05, 11.11], [-2.17, 4.89, 11.32], [-6.5, 0.02, 11.56], [-2.17, 2.54, 12.88], [-2.19, 5.07, 14.21], [-2.12, 0.1, 14.31], [-4.33, 1.96, 14.54], [-4.24, 4.76, 16.22], [-2.15, 0.43, 17.28], [-4.4, 1.99, 17.16], [-2.14, 4.0, 17.86], [-0.0, 5.43, 7.08], [-6.5, 1.19, 7.88], [0.0, 2.87, 8.19], [-6.5, 4.66, 8.53], [-0.0, 0.54, 9.78], [0.0, 3.05, 11.11], [-6.5, 4.89, 11.32], [-2.17, 0.02, 11.56], [-6.5, 2.54, 12.88], [-6.47, 5.05, 14.21], [-6.54, 0.14, 14.4], [-0.01, 2.05, 14.73], [-0.11, 4.66, 16.09], [-6.56, 0.28, 17.83], [-0.02, 2.05, 17.67], [-6.56, 3.77, 17.36], [-4.28, 6.67, 31.32], [-4.27, 2.2, 30.06], [-7.52, 1.08, 30.15], [-6.2, 2.48, 30.2], [-4.5, 4.15, 30.17], [-4.27, 6.68, 28.89], [-4.34, 2.12, 28.14], [-4.31, 6.64, 26.94], [-5.39, 3.27, 26.93], [-4.08, 4.67, 26.97], [-6.71, 1.87, 26.91], [-4.31, 2.16, 25.7], [-4.31, 6.64, 24.97], [-4.31, 2.15, 23.75], [-7.56, 1.03, 23.73], [-6.24, 2.43, 23.74], [-4.54, 4.12, 23.74], [-4.31, 6.63, 22.52], [-4.31, 2.15, 21.8], [-4.31, 6.64, 20.44], [-5.38, 3.28, 20.57], [-4.07, 4.68, 20.47], [-6.71, 1.87, 20.46], [-4.28, 2.17, 19.34], [0.06, 2.19, 31.32], [-6.43, 4.44, 30.06], [-1.02, 3.32, 30.15], [0.31, 4.73, 30.2], [2.0, 6.4, 30.17], [0.06, 2.19, 28.89], [-6.51, 4.36, 28.14], [0.03, 2.16, 26.94], [1.11, 5.52, 26.93], [-8.41, 0.19, 26.97], [-0.21, 4.12, 26.91], [-6.47, 4.4, 25.7], [0.02, 2.15, 24.97], [-6.48, 4.4, 23.74], [-1.06, 3.28, 23.73], [0.26, 4.67, 23.74], [1.96, 6.36, 23.74], [0.03, 2.16, 22.5], [-6.48, 4.41, 21.78], [0.02, 2.14, 20.42], [1.1, 5.51, 20.53], [-8.41, 0.18, 20.46], [-0.21, 4.1, 20.43], [-6.42, 4.43, 19.27], [-2.11, 4.43, 31.32], [0.07, 6.69, 30.06], [-3.18, 5.56, 30.15], [-4.03, 0.24, 30.2], [-2.34, 1.91, 30.17], [-2.1, 4.44, 28.89], [-0.01, 6.61, 28.14], [-2.14, 4.4, 26.94], [-3.23, 1.03, 26.93], [-1.91, 2.43, 26.97], [-2.37, 6.36, 26.91], [0.03, 6.64, 25.7], [-2.14, 4.39, 24.97], [0.03, 6.64, 23.74], [-3.22, 5.52, 23.74], [-4.08, 0.19, 23.74], [-2.37, 1.87, 23.73], [-2.13, 4.41, 22.52], [0.02, 6.62, 21.79], [-2.15, 4.38, 20.45], [-3.24, 1.02, 20.57], [-1.91, 2.41, 20.49], [-2.38, 6.34, 20.46], [-0.04, 6.61, 19.27]], "relaxed_positions_A": [[-4.34, 5.43, 7.08], [-2.17, 1.19, 7.88], [-4.33, 2.87, 8.19], [-2.17, 4.66, 8.53], [-4.34, 0.54, 9.78], [-4.33, 3.05, 11.11], [-2.17, 4.89, 11.32], [-6.5, 0.02, 11.56], [-2.17, 2.54, 12.88], [-2.2, 5.07, 14.22], [-2.15, 0.12, 14.31], [-4.34, 2.02, 14.58], [-4.27, 4.66, 16.16], [-2.15, 0.36, 17.28], [-4.41, 1.92, 17.2], [-2.15, 4.0, 17.82], [-0.0, 5.43, 7.08], [-6.5, 1.19, 7.88], [0.0, 2.87, 8.19], [-6.5, 4.66, 8.53], [-0.0, 0.54, 9.78], [0.0, 3.05, 11.11], [-6.5, 4.89, 11.32], [-2.17, 0.02, 11.56], [-6.5, 2.54, 12.88], [-6.49, 5.06, 14.21], [-6.55, 0.16, 14.42], [-0.02, 2.05, 14.73], [-0.1, 4.63, 16.07], [-6.57, 0.19, 17.76], [-0.03, 2.0, 17.65], [-6.57, 3.74, 17.38], [-4.27, 6.69, 31.3], [-4.26, 2.21, 30.04], [-7.51, 1.09, 30.13], [-6.19, 2.5, 30.18], [-4.5, 4.17, 30.15], [-4.27, 6.69, 28.87], [-4.34, 2.13, 28.12], [-4.3, 6.65, 26.92], [-5.39, 3.29, 26.91], [-4.08, 4.69, 26.94], [-6.7, 1.89, 26.89], [-4.3, 2.17, 25.68], [-4.31, 6.65, 24.95], [-4.31, 2.16, 23.73], [-7.55, 1.04, 23.71], [-6.24, 2.44, 23.73], [-4.54, 4.13, 23.72], [-4.31, 6.65, 22.5], [-4.31, 2.16, 21.79], [-4.31, 6.65, 20.41], [-5.38, 3.29, 20.56], [-4.08, 4.68, 20.47], [-6.7, 1.89, 20.46], [-4.25, 2.2, 19.35], [0.06, 2.2, 31.3], [-6.43, 4.45, 30.04], [-1.01, 3.33, 30.13], [0.31, 4.74, 30.18], [2.0, 6.41, 30.15], [0.07, 2.2, 28.87], [-6.51, 4.38, 28.12], [0.03, 2.17, 26.92], [1.11, 5.53, 26.91], [-8.41, 0.2, 26.94], [-0.2, 4.13, 26.89], [-6.47, 4.41, 25.68], [0.03, 2.16, 24.95], [-6.47, 4.41, 23.72], [-1.06, 3.29, 23.72], [0.26, 4.69, 23.73], [1.96, 6.37, 23.72], [0.04, 2.17, 22.49], [-6.48, 4.41, 21.76], [0.03, 2.15, 20.42], [1.1, 5.52, 20.53], [-8.42, 0.19, 20.46], [-0.2, 4.11, 20.43], [-6.41, 4.45, 19.28], [-2.11, 4.44, 31.3], [0.07, 6.7, 30.04], [-3.18, 5.57, 30.13], [-4.03, 0.25, 30.18], [-2.33, 1.92, 30.15], [-2.1, 4.45, 28.87], [-0.01, 6.62, 28.12], [-2.14, 4.41, 26.92], [-3.22, 1.04, 26.91], [-1.91, 2.44, 26.94], [-2.37, 6.37, 26.89], [0.03, 6.66, 25.68], [-2.14, 4.41, 24.95], [0.03, 6.65, 23.72], [-3.22, 5.53, 23.72], [-4.07, 0.2, 23.73], [-2.37, 1.88, 23.72], [-2.13, 4.43, 22.5], [0.02, 6.62, 21.77], [-2.14, 4.39, 20.42], [-3.24, 1.03, 20.56], [-1.91, 2.42, 20.51], [-2.38, 6.37, 20.45], [-0.05, 6.61, 19.29]], "largest_force_eV_per_A": 0.023}, "run_times": ["structure search with the learned potential PET-MAD and D3 (104 atoms): 321 s on 16 vCPUs (AMD EPYC).", "r²SCAN+rVV10 relaxation of a slab in our DFT code, 5 runs (32 to 104 atoms): 68 to 222 s each on 16 vCPUs (AMD EPYC, Intel Xeon).", "r²SCAN+rVV10 single point of a slab in our DFT code, 5 runs (32 to 104 atoms): 34 to 247 s each on 16 vCPUs (AMD EPYC)."]}